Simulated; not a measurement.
{"formula": "C10H8Br4Cu2S8", "space_group": "P2_1/c", "property": "relaxed structure and formation energy", "method": {"name": "r²SCAN+rVV10", "program": "dft", "known_error": "On molecular and organic crystals with hydrogen in our tests, none with a Hubbard U, it put 14 formation energies 0.1 eV per atom below their measured enthalpies, and made volumes 5% too small, on average. Its competing phases and elements may have used any of our builds. Put on one zero, their energies agreed within 0.13 meV per atom in nine of ten, but about one magnetic run in fifty ended in another state."}, "notes": ["The hull is built from a list of measured and predicted phases of these elements, in the same method. Most of those were relaxed by a learned potential and then loosely by DFT, which in a few left the potential's cell as it was.", "In our tests the cohesive energies of 22 transition metals missed by 0.4 eV per atom on average, and a compound carries its elements' errors in proportion.", "The states at the Fermi level are averaged over about 0.1 eV.", "The formation energy leaves out zero-point energy, which matters with so much hydrogen.", "An organic compound can lie far above the hull and still keep, since its bonds change only over high barriers.", "The groups are judged by their atoms' distances, and leave out bonds to metals.", "A label such as C1 counts that element's sites, in the structure's order.", "Our list of phases has no other structure of this formula, so none was compared.", "r²SCAN binds monovalent Cu in halides too weakly against divalent Cu and the metal, by 0.3 to 0.5 eV for each Cu atom in our tests against measurement. So it makes the real CuCl, CuBr and CuI unstable, and halides with less Cu too stable."], "values": {"formation_energy_eV_per_atom": -0.003, "energy_above_hull_meV_per_atom": 157, "cohesive_energy_eV_per_atom": 4.21, "band_gap_eV": 0.0, "states_at_fermi_level_per_eV_per_atom": 0.19, "unenhanced_sommerfeld_coefficient_mJ_per_K2_per_mol_of_atoms": 0.45, "density_g_per_cm3": 2.76, "volume_Å3_per_atom": 15.64, "magnetic_order": "none", "covalent_groups_of_non_metals_per_formula_unit": {"C10H8S8": 1}, "dimensions_of_bonding": 1, "is_polar": false, "nearest_neighbours_Å": {"C–H": 1.09, "C–C": 1.38, "C–S": 1.71, "Cu–S": 2.29, "Cu–Br": 2.37}, "neighbours": {"Cu": "1 S at 2.29 Å, 3 Br (1 at 2.37, 1 at 2.46 and 1 at 2.48 Å) and 1 Cu at 2.69 Å [CuSBr₃, with angles of 96 to 120°]", "C1, C2 and C5": "1 C at 1.38 to 1.39 Å and 2 S at 1.71 to 1.73 Å", "C3 and C4": "2 H at 1.09 Å (109 to 110° apart), 1 C at 1.51 Å and 1 S at 1.81 Å (C–C–S 114°)", "H1, H2, H3 and H4": "1 C at 1.09 Å", "S1": "2 C at 1.72 and 1.81 Å (101° apart) and 1 Cu at 2.29 Å", "S2, S3 and S4": "2 C at 1.71 to 1.81 Å (96 to 101° apart)", "Br1": "2 Cu at 2.46 and 2.48 Å (66° apart)", "Br2": "1 Cu at 2.37 Å"}, "lowest_mixture_of_other_formulas": [{"formula": "CH4", "space_group": "I-43m", "share_of_atoms": 0.312, "formation_energy_eV_per_atom": -0.258, "structure_is_from": "the Materials Project"}, {"formula": "C", "share_of_atoms": 0.25}, {"formula": "S", "share_of_atoms": 0.25}, {"formula": "CuBr2", "space_group": "C2/m", "share_of_atoms": 0.188, "formation_energy_eV_per_atom": -0.422, "structure_is_from": "the Materials Project"}], "energy_above_that_mixture_meV_per_atom": 157}, "structure": {"cell": {"a": 9.364, "b": 10.685, "c": 12.824, "beta": 128.74}, "sites": [["Cu", "4e", 0.1449, 0.0713, 0.041], ["C", "4e", 0.0673, 0.523, 0.854], ["C", "4e", 0.0874, 0.6012, 0.7783], ["C", "4e", 0.267, 0.1742, 0.8564], ["C", "4e", 0.3053, 0.0441, 0.8344], ["C", "4e", 0.4077, 0.5154, 0.9602], ["H", "4e", 0.2398, 0.2405, 0.7811], ["H", "4e", 0.3259, 0.5222, 0.4075], ["H", "4e", 0.3841, 0.2067, 0.9557], ["H", "4e", 0.4261, 0.0447, 0.8392], ["S", "4e", 0.0804, 0.1829, 0.8638], ["S", "4e", 0.129, 0.5192, 0.1694], ["S", "4e", 0.267, 0.0442, 0.4905], ["S", "4e", 0.3047, 0.6139, 0.8253], ["Br", "4e", 0.1185, 0.6493, 0.4764], ["Br", "4e", 0.4364, 0.1573, 0.2125]], "relaxed_in": "r²SCAN+rVV10", "before_relaxation": {"source": "a measured one from the Crystallography Open Database", "space_group": "P2_1/c", "cell": {"a": 9.401, "b": 10.841, "c": 12.699, "beta": 128.59}, "sites": [["Cu", "4e", 0.1587, 0.0712, 0.051], ["C", "4e", 0.0668, 0.5235, 0.854], ["C", "4e", 0.0875, 0.6004, 0.7793], ["C", "4e", 0.2652, 0.1744, 0.8531], ["C", "4e", 0.3034, 0.0446, 0.8338], ["C", "4e", 0.4059, 0.5144, 0.9595], ["H", "4e", 0.2356, 0.2231, 0.7797], ["H", "4e", 0.3149, 0.5069, 0.3993], ["H", "4e", 0.3723, 0.2058, 0.9347], ["H", "4e", 0.4148, 0.0449, 0.8473], ["S", "4e", 0.081, 0.1861, 0.8615], ["S", "4e", 0.1268, 0.5196, 0.1675], ["S", "4e", 0.2681, 0.045, 0.4901], ["S", "4e", 0.3029, 0.6115, 0.8245], ["Br", "4e", 0.1137, 0.645, 0.4751], ["Br", "4e", 0.4498, 0.1585, 0.2191]]}}, "measured": ["Measured at 123 K: a = 9.401 Å, b = 10.841 Å, c = 12.699 Å and β = 128.59° (Inorganic Chemistry, 2003; COD 4312388). The relaxed volume is 1.1% smaller. In the measured cell, the relaxed fractional coordinates put every atom but H within 0.12 Å of its measured place, and every H within 0.22 Å. A measured place of H is often rough, above all where it was found with X-rays, which hardly see H and put it too near the atom that it is bonded to. One Cu atom's nearest Cu in the measured crystal lies at 2.85 Å, and in the relaxed one those two lie 2.69 Å apart. One Cu atom's nearest S in the measured crystal lies at 2.38 Å, and in the relaxed one those two lie 2.29 Å apart. Either the calculation or the measurement may be at fault, since published coordinates are often much less sure than the cell."], "notes_on_the_results": {"notes": ["DFT reaches this structure both by itself and after a learned potential has taken the relaxation's first steps. No distortion of lower symmetry was looked for, except any that an order of spins or orbitals brings, so the crystal may be unstable against one.", "Through its 1 S and 3 Br, Cu shares an edge with 1 Cu. That count leaves out C.", "The strongest bonds, judged by their lengths, form chains, and the shortest contact between those is H–H at 2.56 Å. Between atoms other than H it is S–S at 3.26 Å.", "The formation energy is relative to fcc Cu, graphite, H₂ molecules, orthorhombic S₈ and solid Br₂.", "No lower state came from starting with parallel or opposed spins. The relaxation ended with a net 0.19 μB in its cell of 64 atoms, which counts as only a trace, so the final run had no spin.", "Any gap is under 0.05 eV. Its Fermi level lies about 0.5 eV below a gap of about 1.3 eV, with 4 holes between them for every 64 atoms."]}, "run_times": {"relaxation_and_ground_state": ["The learned potential PET-MAD, first guess at the structure, which DFT may not use (64 atoms): 46 s on 4 vCPUs (AMD EPYC).", "r²SCAN+rVV10 single point, 12 runs: from 13 s (64 atoms, 36 k-points, light settings) to 74 s (128 atoms, 24 k-points, spin-polarised, light settings) on 16 vCPUs (AMD EPYC), summing to 7.5 min.", "r²SCAN+rVV10 relaxation, 6 runs (64 atoms): from 51 s (90 k-points, 3 steps) to 3.7 min (36 k-points, spin-polarised, 14 steps) on 16 vCPUs (AMD EPYC), summing to 12 min.", "r²SCAN+rVV10 single point with band energies (64 atoms, 54 k-points, bands at 108 k-points): 88 s on 16 vCPUs (AMD EPYC).", "Together these used 5.5 vCPU-hours."]}}